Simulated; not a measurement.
{"fragment": "CH3CH2I", "formula": "C2H5I", "covered_by": "hfac*, 2 in the cell, or 1.3 a nm²", "abbreviations": {"hfac": "hexafluoroacetylacetonate, C5HO2F6"}, "face": "Ru(0001)", "about": "Part of a network of reactions for the thermal atomic layer deposition of Ru on itself. The slab was cut from the crystal at rev-vdW-DF2's lattice (a = 2.711, c = 4.276 Å), and is 6.4 Å thick, with its lowest 50% of atoms held. In rev-vdW-DF2's tests of this slab with Cl, CO and an adatom, a finer k-mesh than the energies' moved an energy of adsorption by up to 0.01 eV (0.5%), a wider cell (where the site was the same) by 0.01 eV (0.6%), and more held layers by 0.07 eV (3.3%), where the percentages are of those energies' mean size.", "method": "Plane-wave PAW DFT in our DFT code. rev-vdW-DF2 made the structures and vibrations, from starts that learned potentials proposed, and r²SCAN+rVV10, optB88-vdW and RPBE are single points on those structures. optB88-vdW is close kin to rev-vdW-DF2, so their agreement shows little. RPBE has no dispersion, so it binds large fragments too weakly, to the slab and to each other. A star marks what is adsorbed. Energies are electronic, with no zero-point energy unless they say so. PET-MAD ran with D3 dispersion. The slab is Ru100, with its lowest 50 atoms held, in a cell of 1.59 nm² by 25 Å, with a dipole correction. Its k-mesh is 2×2 shifted for structures and 3×3 shifted for energies, which are extrapolated from a Gaussian smearing of 0.2 eV. Each energy had a search for lower electronic states. rev-vdW-DF2's also tested for a magnet, and the other methods have spin only where it found one. In a bond or a structure the slab's atoms are marked (s) and the layer's (l), and z is from the slab's highest atom under the layer alone. Atoms count as bonded within 1.22 times the sum of their covalent radii plus 0.1 Å, and hollows of different stacking aren't told apart. Wavenumbers are with the slab held still, so by the reduced mass the stretch of a bond to one of its atoms is too low, by up to about half where that atom is much the lighter. The layer is held still too, so the stretch of a heavy atom's bond to one of its light atoms can be several times too low. The layer's copies are spectators, and whatever the equation names is added to them. Every structure has that same count, which stay whole on the slab but are arranged anew, and its energy is taken against the layer alone, as its own search arranged it, which needn't be the lowest way. What is added can squeeze the spectators into the rest of a small cell, which can cost more than on a wide face at this coverage. Only a metal atom that is added, bare or in a complex, may bond to spectators, and not if one of its ligands is their like. Any other bond to one counts as another species, and so as another step. Whether such a layer would form, or last at a process's temperature, isn't tested here.", "the_layer_alone_in_rev-vdW-DF2": {"copies_by_their_bonds": {"C to 1 Ru (×2); C to 2 Ru; O to 2 Ru (×2)": 2}}, "known_errors": ["Against 9 binding energies of H, O and small molecules on Ru, Rh and Ir, derived from measurements, the mean absolute error was 0.33 eV (29% of the mean size) in rev-vdW-DF2, 0.49 (43%) in r²SCAN+rVV10, 0.33 (29%) in optB88-vdW and 0.29 (25%) in RPBE. In rev-vdW-DF2, all of them were too strong. RPBE's error is mostly that of NH₃ and two alkanes, which it binds too weakly or not at all. In rev-vdW-DF2, 7 differences between them of over 0.2 eV (0.61 on average) were 25% off, and 100% had the right sign. So rev-vdW-DF2 missed our pass mark (0.2 eV and 25%, with differences under 50% off and 85% right in sign). Trends between faces are barely tested. No measured case had a halogen, a precursor or a large ligand, or was on Mo or a compound.", "That check is of clean faces. Among spectators only two values were checked, water's binding among O on Ru and CO's barrier to burning among O on Rh (with 0.44 of a layer, against the measured 0.5), and the mean absolute error was 0.18 eV (20% of the mean size) in rev-vdW-DF2, 0.33 (37%) in r²SCAN+rVV10, 0.18 (21%) in optB88-vdW and 0.27 (30%) in RPBE. These are too few for a pass.", "A lower arrangement may exist. A fragment that is no step's reactant has seldom had such a start.", "Of 161 random states and tops on covered faces, a search twice as long from another seed found one lower by over 0.1 eV for 29 (18%), by 1.12 eV at most, and only a higher one for 25. It found one for 1 of the 2 that had none.", "In 14 random cases with no spin in the narrower cells, VASP's r²SCAN+rVV10 gave the saddles' heights over their two ends within 0.008 eV of this program's on average (1.0% of their mean size), and 0.04 eV at worst."], "search": "The learned potential PET-MAD relaxed 73 starts, and then 32 changes to the lowest. Another learned potential relaxed the lowest again. DFT relaxed 4 of the proposed structures.", "reaction": "CH3CH2I(g) → CH3CH2I*", "its_energy_eV": {"covered": {"rev-vdW-DF2": -1.73, "r²SCAN+rVV10": -1.91, "optB88-vdW": -1.76, "RPBE": -0.59, "range": "1.32 eV, 88% of their mean size (0.18 eV without RPBE)", "signs": "agree"}, "clean": {"rev-vdW-DF2": -1.43, "r²SCAN+rVV10": -1.64, "optB88-vdW": -1.4, "RPBE": -0.44}}, "rise_from_the_clean_face_eV": {"rev-vdW-DF2": -0.3, "r²SCAN+rVV10": -0.27, "optB88-vdW": -0.36, "RPBE": -0.15, "range": "0.21 eV, 78% of their mean size (0.09 eV without RPBE)", "signs": "agree"}, "in_rev-vdW-DF2": {"bonded": "I to 2 Ru", "bonded_on_the_clean_face": "I to 3 Ru", "bonds_to_the_slab_Å": {"I8–Ru(s)": [2.7, 2.73]}, "own_bonds_Å": {"C1–H2": 1.1, "C1–H3": 1.1, "C1–H4": 1.1, "C1–C5": 1.5, "C5–H6": 1.1, "C5–H7": 1.1, "C5–I8": 2.27}, "bader_charge_e": 0.28, "bader_charges_e": {"C1": 0.03, "H2": 0.01, "H3": 0.04, "H4": 0.05, "C5": -0.12, "H6": 0.07, "H7": 0.06, "I8": 0.15}, "work_function_eV": {"the_layer_alone": 5.59, "with_it": 5.03}, "wavenumbers_cm-1": "42 62 66 70 110 120 222 245 380 700 902 917 1032 1139 1192 1355 1378 1421 1437 2934 2958 2999 3030 3059", "to_the_nearest_spectators_Å": ["H7–O(l) 2.42", "H7–O(l) 2.69"], "structure_Å": "C1 0.00 0.00 4.33; H2 0.56 -0.52 5.12; H3 0.64 0.77 3.89; H4 -0.86 0.51 4.81; C5 -0.53 -0.94 3.29; H6 -1.12 -1.80 3.66; H7 -1.05 -0.45 2.46; I8 1.21 -1.98 2.26; Ru(s) 1.81 -0.77 -0.10; Ru(s) 0.43 -3.11 -0.07; O(l) -0.99 1.83 1.66; O(l) -3.10 -2.00 1.65"}, "notes": ["Some of the clean face's values are from a cell of another width."], "run_times": ["a search for a fragment's layers with the learned potential PET-MAD (212 atoms): 6,185 s on 16 vCPUs (AMD EPYC).", "anneals by molecular dynamics, and relaxations with a learned potential, and not DFT (128 atoms): 89 s on one shared H100.", "relaxations with a learned potential, and not DFT, 2 runs (128 to 136 atoms): 1 to 2 s each on one shared H100.", "rev-vdW-DF2 relaxation of a slab in our DFT code, 8 runs (128 to 136 atoms): 179 to 1,676 s each on 16 vCPUs (AMD EPYC, Intel Xeon).", "a run of our DFT code that needed more memory (128 atoms): 363 s on 16 vCPUs (AMD EPYC).", "rev-vdW-DF2 single point on a slab in our DFT code, with a search for lower electronic states (128 atoms): 447 s on 32 vCPUs (AMD EPYC).", "a search for a fragment's poses with the learned potential PET-MAD (108 atoms): 499 s on 16 vCPUs (AMD EPYC).", "a search for a fragment's poses among spectators with the learned potential PET-MAD (136 atoms): 595 s on 16 vCPUs (AMD EPYC).", "rev-vdW-DF2 single point on a slab in our DFT code, with a search for lower electronic states, 4 runs (128 to 136 atoms): 69 to 1,339 s each on 16 vCPUs (AMD EPYC, Intel Xeon).", "r²SCAN+rVV10 single point on a slab in our DFT code, with a search for lower electronic states, 2 runs (128 to 136 atoms): 574 to 901 s each on 16 vCPUs (Intel Xeon).", "optB88-vdW single point on a slab in our DFT code, with a search for lower electronic states, 2 runs (128 to 136 atoms): 141 to 261 s each on 16 vCPUs (AMD EPYC, Intel Xeon).", "RPBE single point on a slab in our DFT code, with a search for lower electronic states, 2 runs (128 to 136 atoms): 119 to 139 s each on 16 vCPUs (AMD EPYC).", "rev-vdW-DF2 force constants of an adsorbate by finite differences in our DFT code, 2 runs (136 atoms): 1,145 to 2,386 s each on 16 vCPUs (AMD EPYC, Intel Xeon)."]}